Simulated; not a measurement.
{"formula": "MgPd6Sb2", "space_group": "P-62m", "property": "plasma frequency and Fermi velocity", "method": {"name": "r²SCAN", "program": "The DFT code and BoltzTraP2 26.3.1", "known_error": "In our tests on 28 metals, its plasma frequencies missed the measured ones by 13% in the median and were mostly too high, most of all in the magnets Fe and FeSn, at 1.7 and 2.6 times the measured."}, "notes": ["BoltzTraP2 interpolated the bands from 315 irreducible k-points. The sums over the Fermi surface are at 300 K, without spin–orbit coupling. The plasma frequency is Drude's, unscreened. All electrons are taken to have one mean free path λ, which isn't calculated. Correlations that make electrons heavier are left out."], "structure": {"cell": {"a": 7.349, "c": 3.196}, "sites": [["Mg", "1a", 0, 0, 0], ["Pd", "3f", 0.3712, 0, 0], ["Pd", "3g", 0.7122, 0, 0.5], ["Sb", "2d", "1/3", "2/3", 0.5]], "relaxed_in": "r²SCAN", "starting_structure": "a calculated one from the Alexandria database"}, "values": {"plasma_frequency_eV": 4.18, "rms_fermi_velocity_1e5_m_per_s": 5.63, "resistivity_times_mean_free_path_1e-16_ohm_m2": 17.1, "lowest_plasma_frequency_eV": 3.85, "highest_plasma_frequency_eV": 4.77, "resistivity_times_mean_free_path_along_best_axis_1e-16_ohm_m2": 12.8, "resistivity_times_mean_free_path_along_worst_axis_1e-16_ohm_m2": 20.5}, "ground_state": {"method": "r²SCAN", "program": "dft", "energy_above_hull_meV_per_atom": 62, "magnetic_order": "none"}, "notes_on_the_results": {"notes": ["The plasma frequency is 3.85 eV in the ab plane and 4.77 along c, with a root mean square of 4.18. On their own k-mesh, these sums have 0.35 states per eV and atom at the Fermi level.", "The resistivity times λ is 20.5 × 10⁻¹⁶ Ω m² in the ab plane and 12.8 along c, with a harmonic mean of 17.1."]}, "run_times": {"this_property": ["r²SCAN single point with band energies, 2 runs (9 atoms, 324 k-points): 37 s (bands at 64 k-points) and 50 s (bands at 132 k-points) on 4 vCPUs (Intel Xeon).", "r²SCAN single point with band energies, 3 runs (9 atoms, 324 k-points): from 13 s (bands at 320 k-points) to 19 s (bands at 315 k-points) on 16 vCPUs, summing to 51 s.", "BoltzTraP2, band interpolation and Boltzmann transport, 3 runs (9 atoms, 4 bands): from 4 s (64 irreducible k-points) to 5 s (315 irreducible k-points) on 4 vCPUs (Intel Xeon), summing to 14 s.", "Together these used 20 vCPU-minutes."]}}